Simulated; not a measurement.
{"formula": "In2GaCrBr6", "space_group": "R-3", "property": "band gap", "method": {"name": "HSE06, without phonons or spin–orbit coupling", "program": "dft", "known_error": "In our tests on 44 magnetic insulators of 3d metals, HSE06 missed the measured gap, mostly an edge of absorption, by 0.7 eV on average, and was usually too wide."}, "notes": ["Whether the gap is direct is judged in the zone of the magnetic cell, which is twice as large as the crystal's primitive cell and folds its bands.", "HSE06 with spin–orbit coupling isn't set up here for magnets.", "Spin–orbit coupling, which is left out, may change this gap.", "The remaining notes are on the crystal's structure and ground state.", "r²SCAN+U+rVV10 can choose the wrong magnetic order, or give one to a crystal that really has none."], "caution": "The crystal's structure or ground state is in some doubt; see the notes after the results.", "values": {"band_gap_eV": 1.55, "gap_type": "indirect, but nearly direct", "least_direct_gap_eV": 1.56, "band_gap_with_spin_orbit_eV": null, "sizes_of_the_largest_moments_within_atomic_spheres_μB": {"Cr": 3.01}}, "structure": {"cell": {"a": 7.703, "c": 17.54}, "sites": [["In", "6c", 0, 0, 0.2648], ["Ga", "3a", 0, 0, 0], ["Cr", "3b", 0, 0, 0.5], ["Br", "18f", 0.0336, 0.4495, 0.2497]], "relaxed_in": "r²SCAN+U+rVV10 (U = 1 eV on Cr)", "starting_structure": "a calculated one from the Alexandria database"}, "ground_state": {"method": "r²SCAN+U+rVV10", "program": "dft", "energy_above_hull_meV_per_atom": 93, "band_gap_eV": 0.98, "magnetic_order": "antiferromagnetic"}, "notes_on_the_results": {"notes": ["The remaining notes are on the crystal's structure and ground state.", "The crystal's relaxation moved far from the starting structure.", "The crystal's relaxation began in space group R3 with 10 atoms in the primitive cell, and ended within 0.03 Å of the higher symmetry of space group R-3.", "In its magnetic order, a distortion shifts atoms by up to 0.02 Å, which is averaged out in the structure that is given."]}, "run_times": {"this_property": ["HSE06 single point with band energies (20 atoms, 18 k-points, bands at 7 k-points, spin-polarised): 45 s on 32 vCPUs (AMD EPYC)."]}}